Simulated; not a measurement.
{"formula": "Sc2Rh6C", "space_group": "Fm-3m", "property": "relaxed structure and formation energy", "method": {"name": "r²SCAN", "program": "dft", "known_error": "On alloys and other crystals with few anions or none in our tests, it missed measured formation enthalpies by 0.05 eV per atom and volumes by 1.5% on average. Its competing phases and elements may have used any of our builds. Put on one zero, their energies agreed within 0.13 meV per atom in nine of ten, but about one magnetic run in fifty ended in another state."}, "notes": ["A learned potential took the relaxation's first steps, and DFT finished it. No distortion of lower symmetry was looked for, except any that an order of spins or orbitals brings, so the crystal may be unstable against one.", "The hull is built from a list of measured and predicted phases of these elements, in the same method. Most of those were relaxed by a learned potential and then loosely by DFT, which in a few left the potential's cell as it was.", "In our tests the cohesive energies of 22 transition metals missed by 0.4 eV per atom on average, and a compound carries its elements' errors in proportion.", "The states at the Fermi level are averaged over about 0.1 eV.", "The formation energy is relative to hcp Sc (ferromagnetic in r²SCAN, unlike the real metal; the moments lower that metal by about 40 meV per Sc atom), fcc Rh and graphite.", "Our list of phases has no other structure of this formula, so none was compared."], "structure": {"cell": {"a": 7.936}, "sites": [["Sc", "8c", 0.25, 0.25, 0.25], ["Rh", "24e", 0.2555, 0, 0], ["C", "4a", 0, 0, 0]], "relaxed_in": "r²SCAN", "before_relaxation": {"source": "a calculated one, made by putting other elements into a structure from the Materials Project or the Crystallography Open Database and relaxing it with the learned potential PET-OMat", "space_group": "Fm-3m", "cell": {"a": 7.989}, "sites": [["Sc", "8c", 0.25, 0.25, 0.25], ["Rh", "24e", 0.2553, 0, 0], ["C", "4a", 0, 0, 0]]}}, "values": {"formation_energy_eV_per_atom": -0.693, "energy_above_hull_meV_per_atom": 0, "cohesive_energy_eV_per_atom": 6.06, "band_gap_eV": 0.0, "states_at_fermi_level_per_eV_per_atom": 0.56, "unenhanced_sommerfeld_coefficient_mJ_per_K2_per_mol_of_atoms": 1.33, "density_g_per_cm3": 9.56, "volume_Å3_per_atom": 13.88, "magnetic_order": "none", "dimensions_of_bonding": 3, "is_polar": false, "nearest_neighbours_Å": {"Rh–C": 2.03, "Sc–Rh": 2.81}, "neighbours": {"Sc": "12 Rh at 2.81 Å [cuboctahedron]", "Rh": "1 C at 2.03 Å, 8 Rh (4 at 2.74 and 4 at 2.87 Å) and 4 Sc at 2.81 Å", "C": "6 Rh at 2.03 Å [CRh₆ octahedron]"}, "shortest_distances_of_other_pairs_Å": {"Sc–Sc": 3.97}, "lowest_mixture_of_other_formulas": [{"formula": "ScRh3C", "space_group": "Pm-3m", "share_of_atoms": 0.556, "formation_energy_eV_per_atom": -0.549, "structure_is_from": "the Materials Project"}, {"formula": "ScRh3", "space_group": "Pm-3m", "share_of_atoms": 0.444, "formation_energy_eV_per_atom": -0.646, "structure_is_from": "the Materials Project"}], "energy_above_that_mixture_meV_per_atom": -101}, "notes_on_the_results": {"notes": ["The relaxed crystal is itself among the listed phases, one from Alexandria.", "No lower state came from starting with parallel or opposed spins."]}, "run_times": {"relaxation_and_ground_state": ["r²SCAN single point, 10 runs (9 atoms): from 5 s (7×7×7 k-mesh, light settings) to 18 s (7×7×7 k-mesh, spin-polarised, light settings) on 4 vCPUs (AMD EPYC), summing to 90 s.", "r²SCAN single point, 3 runs (18 atoms, spin-polarised, light settings): from 10 s (256 k-points) to 13 s (216 k-points) on 16 vCPUs (AMD EPYC), summing to 35 s.", "r²SCAN relaxation (9 atoms, 7×7×7 k-mesh, 4 steps): 11 s on 4 vCPUs (AMD EPYC).", "r²SCAN single point with band energies (9 atoms, 7×7×7 k-mesh, bands at 72 k-points): 12 s on 4 vCPUs (AMD EPYC).", "Together these used 17 vCPU-minutes."]}}